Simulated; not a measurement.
{"formula": "Ta3MnRu2", "space_group": "Cmmm", "property": "magnetic ground state among collinear orders", "method": {"name": "r²SCAN", "program": "dft", "known_error": "On metals of V to Ni other than oxides and halides in our tests, it told rightly whether a magnet has a net moment or is an antiferromagnet in 82 of 96, made strong magnets' net moments 14% too large on average, and gave moments to 13 of 22 that have no magnetic order. Its competing phases and elements may have used any of our builds. Put on one zero, their energies agreed within 0.13 meV per atom in nine of ten, but about one magnetic run in fifty ended in another state."}, "notes": ["The moments are spins alone, and a site's is that within a sphere whose radius is about 0.4 of its atom's shortest bond.", "A label such as Ta1 counts that element's sites, in the structure's order.", "The values with spin–orbit coupling rest on a further run, with no atom moved and the spins started along c. All the others leave it out.", "The polarisation is averaged over about 0.1 eV.", "Moments that are too large can reverse the polarisation's sign, as they do in iron.", "In our tests r²SCAN made most magnetic metals' net moments too large, a few by over half. A weak moment can be several times too large, and even a large one may not be real."], "caution": "Some of these results are doubtful; see the notes after them.", "values": {"magnetic_order": "ferromagnetic", "kind_of_order_is_decided_in_this_method": false, "net_moment_μB_per_formula_unit": 0.78, "magnetisation_T": 0.099, "site_moments_μB": {"Ta1": -0.1, "Ta2": -0.11, "Mn": 1.23, "Ru1": 0.19, "Ru2": -0.07, "Ru3": 0.06}, "spin_polarisation_at_fermi_level_percent": 45, "with_spin_orbit": {"sizes_of_spin_moments_μB": {"Mn": 1.34, "Ru": {"from": 0.06, "to": 0.2}}, "net_spin_moment_μB_per_formula_unit": 0.85}, "without_it_on_the_same_k_points": {"sizes_of_spin_moments_μB": {"Mn": 1.32, "Ru": {"from": 0.07, "to": 0.2}}, "net_spin_moment_μB_per_formula_unit": 0.83}, "list_of_orders": [{"order": "parallel spins", "energy_meV_per_magnetic_atom": 0}, {"order": "spins opposed in none of the Mn–Mn pairs at 3.24 Å, none at 4.27 Å and all at 6.24 Å", "energy_meV_per_magnetic_atom": 12.0}, {"order": "spins opposed in 1/4 of the Mn–Mn pairs at 3.24 Å, half at 4.27 Å and none at 6.24 Å", "energy_meV_per_magnetic_atom": 19.2}, {"order": "spins opposed in none of the Mn–Mn pairs at 3.24 Å, all at 4.27 Å and none at 6.24 Å", "energy_meV_per_magnetic_atom": 25}, {"order": "spins opposed in all of the Mn–Mn pairs at 3.24 Å, none at 4.27 Å and none at 6.24 Å (0.4 μB on Mn)", "energy_meV_per_magnetic_atom": 60}]}, "structure": {"cell": {"a": 4.41, "b": 13.265, "c": 6.253}, "sites": [["Ta", "4k", 0, 0, 0.2441], ["Ta", "8n", 0, 0.3293, 0.2381], ["Mn", "4i", 0, 0.1614, 0], ["Ru", "2b", 0.5, 0, 0], ["Ru", "2c", 0.5, 0, 0.5], ["Ru", "4j", 0, 0.1656, 0.5]], "relaxed_in": "r²SCAN", "starting_structure": "a calculated one from the Alexandria database"}, "ground_state": {"method": "r²SCAN", "program": "dft", "energy_above_hull_meV_per_atom": 62}, "notes_on_the_results": {"notes": ["By their coarse meshes of k-points, the list's energies can be several meV off.", "The magnetic order is undecided, since the lowest states are too close to rank with confidence. One of them has opposed spins and no net moment, and the values are for another.", "This is the lowest state found from 19 collinear starts. The list's distances and energies, per Mn, are from rougher runs with fewer k-points, on the structure relaxed from parallel spins. With the two compared states relaxed and with the full k-points, the best other state (spins opposed in 1/4 of the pairs at 3.24 Å, half at 4.27 Å and none at 6.24 Å) lies 2.3 meV per Mn higher. The list leaves out further states, from +27 up."]}}